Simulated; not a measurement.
{"formula": "YIr4B4", "space_group": "P4_2/n", "property": "relaxed structure and formation energy", "method": {"name": "r²SCAN", "program": "our DFT code", "known_error": "On alloys and other crystals with few anions or none in our tests, it missed measured formation enthalpies by 0.05 eV per atom and volumes by 1.5% on average. Its competing phases and elements may have used one too. Put on one zero, their energies agreed within 0.13 meV per atom in nine of ten, but about one magnetic run in fifty ended in another state."}, "notes": ["A learned potential took the relaxation's first steps, and DFT finished it. No distortion of lower symmetry was looked for, except any that an order of spins or orbitals brings, so the crystal may be unstable against one.", "The values with spin–orbit coupling rest on a further run, with no atom moved. All the others leave it out. In our tests on six compounds, our DFT code and VASP differed by 0.01 eV per atom on average in the coupling's effect on the formation energy.", "The hull is built from a list of measured and predicted phases of these elements, in the same method. Most of those were relaxed by a learned potential and then loosely by DFT, which in a few left the potential's cell as it was.", "In our tests the cohesive energies of 22 transition metals missed by 0.4 eV per atom on average, and a compound carries its elements' errors in proportion.", "The states at the Fermi level are averaged over about 0.1 eV.", "The formation energy is relative to hcp Y (ferromagnetic in r²SCAN, unlike the real metal; the moments lower it by about 40 meV per atom), fcc Ir and α-rhombohedral B."], "values": {"formation_energy_eV_per_atom": -0.624, "energy_above_hull_meV_per_atom": 0, "cohesive_energy_eV_per_atom": 7.0, "band_gap_eV": 0.0, "states_at_fermi_level_per_eV_per_atom": 0.24, "unenhanced_sommerfeld_coefficient_mJ_per_K2_per_mol_of_atoms": 0.58, "density_g_per_cm3": 13.07, "volume_Å3_per_atom": 12.72, "magnetic_order": "none", "formation_energy_with_spin_orbit_eV_per_atom": -0.607, "band_gap_with_spin_orbit_eV": 0.0, "states_at_fermi_level_with_spin_orbit_per_eV_per_atom": 0.25, "dimensions_of_bonding": 3, "is_polar": false, "nearest_neighbours_Å": {"B–B": 1.84, "Ir–B": 2.08, "Y–B": 2.87}, "neighbours": {"Y": "12 B (4 at 2.87, 4 at 3.14 and 4 at 3.42 Å) and 8 Ir (4 at 3.12 and 4 at 3.24 Å)", "Ir": "4 B (2 at 2.08, 1 at 2.15 and 1 at 2.17 Å), 6 Ir (1 at 2.76, 4 at 2.88 and 1 at 2.95 Å) and 2 Y at 3.12 and 3.24 Å", "B": "1 B at 1.84 Å, 4 Ir (2 at 2.08, 1 at 2.15 and 1 at 2.17 Å) and 3 Y (1 at 2.87, 1 at 3.14 and 1 at 3.42 Å)"}, "shortest_distances_of_other_pairs_Å": {"Y–Y": 3.96}, "lowest_mixture_of_other_formulas": [{"formula": "Y2Ir9B6", "space_group": "P6/mmm", "share_of_atoms": 0.63, "formation_energy_eV_per_atom": -0.657, "structure_is_from": "OQMD"}, {"formula": "YIrB4", "space_group": "I4/mmm", "share_of_atoms": 0.222, "formation_energy_eV_per_atom": -0.705, "structure_is_by_analogy": true}, {"formula": "IrB", "space_group": "Cmcm", "share_of_atoms": 0.148, "formation_energy_eV_per_atom": -0.26, "structure_is_by_analogy": true}], "energy_above_that_mixture_meV_per_atom": -16}, "structure": {"origin_choice": 2, "cell": {"a": 7.604, "c": 3.961}, "sites": [["Y", "2a", 0.25, 0.25, 0.25], ["Ir", "8g", 0.0894, 0.6408, 0.1378], ["B", "8g", 0.0274, 0.9072, 0.1396]], "relaxed_in": "r²SCAN", "before_relaxation": {"source": "a calculated one from the Materials Project", "space_group": "P4_2/n", "origin_choice": 2, "cell": {"a": 7.615, "c": 3.973}, "sites": [["Y", "2a", 0.25, 0.25, 0.25], ["Ir", "8g", 0.0896, 0.6408, 0.1381], ["B", "8g", 0.0277, 0.9074, 0.1395]]}}, "notes_on_the_results": {"notes": ["Learned potentials relaxed some other structures of this formula and put them higher, and DFT didn't calculate them. The nearest is in space group P4_2/nmc, and is estimated to lie about 75 meV per atom higher.", "The relaxed crystal is itself among the listed phases, one from the Materials Project, and the Materials Project or the COD lists a sample in its space group.", "No lower state came from starting with parallel spins.", "Its electrons could fill whole bands, but these overlap the next by at least 1.40 eV."]}, "run_times": {"relaxation_and_ground_state": ["Our DFT code, r²SCAN single point, 2 runs (18 atoms): 12 s (160 k-points, light settings) and 17 s (54 k-points, spin-polarised) on 4 vCPUs (AMD EPYC).", "Our DFT code, r²SCAN single point, 3 runs (18 atoms): from 5 s (160 k-points, spin-polarised, light settings) to 11 s (400 k-points) on 16 vCPUs (AMD EPYC), summing to 22 s.", "Our DFT code, r²SCAN relaxation (18 atoms, 160 k-points, 5 steps): 11 s on 16 vCPUs (AMD EPYC).", "Our DFT code, r²SCAN single point with band energies (18 atoms, 192 k-points, bands at 152 k-points): 18 s on 16 vCPUs (AMD EPYC).", "Our DFT code, r²SCAN single point with density of states (18 atoms, 108 k-points, 864-point k-mesh for the density of states): 9 s on 16 vCPUs (AMD EPYC).", "Our DFT code, r²SCAN+SOC single point with density of states (18 atoms, 108 k-points, 864-point k-mesh for the density of states): 28 s on 16 vCPUs (AMD EPYC).", "Together these used 25 vCPU-minutes."]}}